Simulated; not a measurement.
{"film": "amorphous In–Zn oxide (In:Zn = 1:5)", "defect": "an oxygen vacancy", "method": "Plane-wave PAW DFT in VASP 6.6.1, with the potentials In_d, Ga_d_GW, Zn, O and H, at 450 eV, in a periodic amorphous cell of about 72 metal atoms, made self-consistent at the one k-point (¼, ¼, ¼). Each run begins with a rough one in PBEsol, which in a charged cell gives a BRMIX warning, as it starts from neutral atoms. Every run is a single point at a structure that r²SCAN relaxed in our DFT code, in a cell that a learned potential had quenched. A defect's structure is a minimum from a search about one site. It needn't be the lowest there, nor its charge the stable one. The cell has one defect for about 100 O, and a uniform background cancels any charge. Its O are matched to the perfect film's by the least movement, which also names any vacant site, and a distance from the defect is from the nearest of that site and its H. r²SCAN and LAK are meta-GGAs, and HSE06 is a screened hybrid. A quadrupole coupling, as NMR sees it, is C_Q = eQV_zz/h, where V_zz is the largest principal value in size of the electric field gradient at the nucleus, with the atoms at rest and no spin. η is that tensor's asymmetry, from 0 to 1, and near 1 the sign of C_Q means little. Q is 2.85783 for ²H, −25.58 for ¹⁷O, 772 for ¹¹⁵In, 107 for ⁷¹Ga and 122 for ⁶⁷Zn, in mb (Pyykkö, Mol. Phys. 116, 1328, 2018), the last good to 8%. The cores are frozen, so their polarisation is left out. The atoms described are any H, any hydroxyl's O, the nearest metal to any H on metal and, where electrons are trapped, the nearby metal or pair of metals whose spheres gain most s electrons in r²SCAN. Beside an H, those must also match the metals that hold the electrons in our DFT code. If that leaves no O or no metal, the most changed one is added, which is that within 4 Å whose 1s level the defect moves most, up or down. In, Ga and Zn count as bonded to O within 2.65, 2.35 and 2.5 Å, and to H within 2.45, 2.2 and 2.25, and H to O within 1.3.", "film's_making": "The film is modelled by 6 cubic, periodic and stoichiometric cells of 150 atoms, with no surface and no hydrogen of their own. A learned potential cooled each from a melt, at 30 K/ps from 1,900 to 700 K, at no pressure. Most compositions were cooled more slowly, but those like this one then tend to crystallise. 2 more of this film's cells were dropped for beginning to crystallise. r²SCAN relaxed the cells to zero pressure, though a cube keeps a shear stress of about 1 GPa, and aged them: it put a vacancy (neutral, and +2) or a proton at each O, or a hydride beside each metal atom, relaxed, undid that and relaxed again, and kept any form that was over 0.04 eV lower with no O–O or metal–metal bond. A wider search can still find lower ones. A sputtered or ALD film isn't made so, and its structure may differ.", "known_errors": "Against PySCF's r²SCAN with all electrons in 11 small molecules, the gradients at In, Ga and Zn were on average 10 to 12% too small with the usual potentials, and 2 to 4% with semicore ones, which free the next s and p shells. With either they were about 4% too small at O, and 3% too large at H. In four cells of amorphous InGaZnO₄, semicore potentials raised In's by 10%, Ga's by 9% and Zn's by 4%. No value here is corrected for that. In five defects' cells with the usual potentials, a cutoff of 600 eV or four k-points moved an element's in r²SCAN by under 1% on average. No larger cell was tried, and no second code has repeated a film.", "lab_check": "Against seven measured couplings of Zn, Ga and O in crystalline oxides and hydroxides, r²SCAN's median miss was 20%, which misses our bar of 15%, LAK's 20% and HSE06's 18%. r²SCAN's were 20 to 26% too small at three Ga, 43% at the one Zn, and up to 17% too large at three O. With semicore potentials, which we tried afterwards, its median miss was 18%. We found none at In or H, or in a film.", "series": "Quadrupole couplings: oxygen vacancies in amorphous In–Zn oxide (In:Zn = 1:5)", "cell": {"name": "cell 5, site 147", "atoms_with_no_defect": "In12 Zn60 O78", "side_Å": 12.18, "film's_density_g/cm³": 5.92}, "charge": "0", "metals_about_the_vacant_site_in_the_perfect_film": "In2Zn2", "atoms_within_4_Å_of_the_defect_or_described_below,_by_their_numbers_in_this_cell,_xyz_in_Å": "the vacant site: 0.00 0.00 0.00; In 11: -0.97 -0.37 0.69; Zn 57: -0.50 0.28 -1.87; O 120: 0.63 -0.94 2.01; In 3: 1.95 -1.53 0.55; Zn 70: -0.30 2.70 -0.15; O 85: 1.61 2.30 0.39; O 112: -0.54 2.22 -1.99; O 105: -2.80 0.55 1.01; O 91: -1.90 -2.37 0.29; O 86: 0.92 -0.52 -2.94; O 141: 1.17 -2.90 -0.85; O 77: -2.55 0.05 -2.03; O 123: 3.22 -0.58 -0.74; Zn 43: -2.70 -1.80 -1.52; O 146: -0.92 3.04 1.72; In 0: 3.17 1.65 -0.80; Zn 38: 1.02 2.79 2.20; Zn 65: 0.53 0.03 3.69; Zn 39: -3.49 1.13 -0.70; Zn 24: 0.58 -2.46 -2.87; In 1: -0.58 -3.87 -0.35; O 143: -1.37 0.47 3.71", "about_this_form": ["In r²SCAN this form's highest filled level lies 0.3 to 0.7 eV under the conduction edge. "], "nuclei": [{"nucleus": "¹⁷O of atom 143", "is": "the most changed O within 4 Å", "neighbours_(and_how_many_O_each_metal_has)": "Zn at 1.94 Å (4 O), Zn at 1.95 Å (4 O), Zn at 2.02 Å (4 O), In at 2.23 Å (6 O)", "from_the_defect_Å": 3.99, "in_the_perfect_film": "Zn at 1.99 Å (4 O), Zn at 2.00 Å (4 O), Zn at 2.07 Å (4 O), In at 2.33 Å (6 O), In at 2.34 Å (6 O)", "moved_from_there_Å": 0.14, "in_the_perfect_film_in_r²SCAN": {"C_Q_MHz": 1.08, "η": 0.98}, "C_Q_MHz": {"r²SCAN": 2.26, "LAK": 2.09, "HSE06": 2.37}, "η": {"r²SCAN": 0.49, "LAK": 0.5, "HSE06": 0.51}}, {"nucleus": "¹¹⁵In of atom 11", "is": "a metal with a share of the trapped electrons", "neighbours": "O at 2.08, 2.16 and 2.24 Å; nearest metal Zn at 2.68 Å", "from_the_defect_Å": 1.25, "in_the_perfect_film": "O at 2.08, 2.15, 2.19, 2.20, 2.33 and 2.52 Å; nearest metal Zn at 3.04 Å", "moved_from_there_Å": 0.97, "s_electrons_gained_in_r²SCAN": 0.2, "in_the_perfect_film_in_r²SCAN": {"C_Q_MHz": -184, "η": 0.38}, "C_Q_MHz": {"r²SCAN": 262, "LAK": 271, "HSE06": 283}, "η": {"r²SCAN": 0.84, "LAK": 0.77, "HSE06": 0.83}}, {"nucleus": "⁶⁷Zn of atom 57", "is": "a metal with a share of the trapped electrons", "neighbours": "O at 1.95, 1.95 and 2.07 Å; nearest metal In at 2.68 Å", "from_the_defect_Å": 1.95, "in_the_perfect_film": "O at 1.93, 1.97, 2.00 and 2.01 Å; nearest metal Zn at 2.77 Å", "moved_from_there_Å": 0.1, "s_electrons_gained_in_r²SCAN": 0.05, "in_the_perfect_film_in_r²SCAN": {"C_Q_MHz": -14.3, "η": 0.12}, "C_Q_MHz": {"r²SCAN": 18.9, "LAK": 18.7, "HSE06": 18.7}, "η": {"r²SCAN": 0.75, "LAK": 0.73, "HSE06": 0.76}}], "other_atoms_within_4_Å": {"columns": "the atom (and its neighbours), its distance from the defect in Å, C_Q in MHz in the perfect film in r²SCAN, the same here in r²SCAN, LAK and HSE06, and η here in r²SCAN", "rows": ["O 120 (In2Zn, was In2Zn2) 2.31 4.24 4.97 4.54 5.27 0.48", "In 3 (4 O, was 5 O) 2.54 -180 -238 -236 -256 0.42", "Zn 70 (4 O) 2.72 -18.9 -23.4 -23.7 -24.5 0.39", "O 85 (In2Zn2) 2.84 -2.86 -3.26 -3.05 -3.43 0.23", "O 112 (InZn3) 3.03 1.94 2.08 1.98 2.12 0.31", "O 105 (In2Zn) 3.03 4.36 4.46 4.10 4.64 0.26", "O 91 (In2Zn2) 3.06 2.24 1.84 1.72 1.99 0.90", "O 86 (Zn4) 3.13 -1.75 -1.97 -1.82 -1.96 0.25", "O 141 (In3Zn) 3.24 2.30 -2.45 -2.29 -2.63 0.88", "O 77 (Zn4) 3.26 1.95 1.74 1.74 1.79 0.43", "O 123 (In2Zn2) 3.35 3.75 4.20 4.02 4.37 0.56", "Zn 43 (4 O) 3.59 -17.6 -17.5 -17.8 -18.3 0.42", "O 146 (InZn4) 3.61 2.44 2.81 2.69 2.77 0.89", "In 0 (5 O) 3.67 335 331 327 350 0.66", "Zn 38 (4 O) 3.70 -26.2 -22.8 -23.1 -23.9 0.10", "Zn 65 (4 O) 3.72 12.3 8.8 9.0 8.9 0.88", "Zn 39 (4 O) 3.73 16.1 14.8 15.3 15.3 0.56", "Zn 24 (4 O) 3.82 11.8 12.6 13.0 12.8 0.51", "In 1 (4 O) 3.93 -209 -173 -173 -182 0.75"]}, "run_times": ["r²SCAN ground state, with core levels and field gradients, in VASP, 2 runs (149 to 150 atoms): 371 to 380 s each on 16 vCPUs (Intel Xeon).", "LAK ground state, with core levels and field gradients, in VASP (149 atoms): 411 s on 16 vCPUs (Intel Xeon).", "HSE06 ground state, with core levels and field gradients, in VASP (149 atoms): 2,246 s on 16 vCPUs (AMD EPYC)."]}